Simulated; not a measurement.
{"series": "H beside an impurity on one Si site of Si (at Si143) in a stack of Si₀.₅Ge₀.₅ on Si(001), by the impurity", "what_changes": "the impurity", "about": "These values are gathered from the members' own records, and the series may have further members that aren't given here. A pair of members is compared in the methods that have both. The methods disagree on it if two put it in opposite orders, each by more than any stated margin, and it's otherwise too close to tell if one is within that margin. Signs are counted likewise. A percentage is null where the mean size is within the margin. Agreement between methods doesn't show that they're right.", "quantities": [{"quantity": "the binding energy against the free atoms or radicals, in eV, with the Fermi level at mid-gap in Si₀.₅Ge₀.₅", "methods_and_checks": ["Plane-wave PAW DFT, with waves that fade out about a cutoff of 510 eV and end at 561, the one k-point (¼, ¼, ¼) and 0.01 eV of Gaussian smearing. The meta-GGA r²SCAN and the screened hybrid HSE06 each relaxed all the atoms, at a fixed lattice. The learned potential PET-MAD proposed the forms. Each defect is in its lowest held charge, and a group such as OH is whole unless a note says otherwise. A layer's band edges are calculated apart, in the same functional on a k-mesh, and lined up by the potential at its inner atoms. They are the bulk material's, and lack a thin layer's confinement, though a monolayer's are those of the lone sheet. A crystal's have r²SCAN's shift from spin–orbit coupling, which nothing else has, and a glass's lie in the tails of its bands. Against 10 measured activation energies of H₂'s reaction with dangling bonds and of the H's loss, with zero-point terms, HSE06 was 0.35 eV off on average (16% of their size). That missed our marks, but beat predicting no change between like cases. The others' mean misses were: HISS 0.36 eV (17%), r²SCAN 0.39 eV (18%). At the Si and Ge of a channel, its barriers counted from H₂ in the gas were on average 0.33 eV too low (21%), and its energies to free an H atom 0.48 eV too high (18%). Some of the measured barriers count from H₂ dissolved in the oxide, which could move that first error by 0.1 eV (6%) either way. Those are all in Si, SiGe, SiC or SiO₂, and no other material's, passivant's or step's energy was checked. r²SCAN's anharmonic X–H stretches were on average 2.6% from 12 measured ones, some of them on free surfaces. That failed our check, as it did no better between like cases than predicting no change. Against 10 measured levels of dangling bonds at Si and SiC under SiO₂, HSE06 was 0.58 eV off on average (28% of the gap). That failed our check, as it did no better between like cases than predicting no change. On Si its +1/0 levels were on average 0.31 eV too low (28%), and its 0/−1 levels 0.13 eV too high (12%). On SiC those of a C adatom over a second-layer C, which may not be the measured centre, were 2.01 eV too high (62%). Against 46 measured levels of main-group defects in bulk crystals, placed in the middle of such stacks' channels, HSE06 gave a value for 43, and was 0.13 eV off on average (7% of the gap). That missed our marks, but beat predicting no change between like cases. Against 24 measured levels of transition metals placed likewise, HSE06 was 0.18 eV off on average (13% of the gap). That passed our check. Against 7 measured valence offsets of heterojunctions, HSE06 was 0.12 eV off on average (23% of their size). That missed our marks, but beat predicting no change between like cases. HSE06's isotropic hyperfine couplings were a median of 22% from 9 measured ones. That missed our marks, but beat predicting no change between like cases. For Si₀.₅Ge₀.₅ on Si(001), the HSE06 barrier for holes from Si₀.₅Ge₀.₅ into Si, as a mean over its interfaces, is 0.15 eV (42%) over one laboratory's measurement."], "members": [{"member": "N", "HSE06": 2.93, "HISS": 3.01, "r²SCAN": 2.89}, {"member": "P", "note": "At mid-gap HSE06 has the charge +1 when bare, and 0 with the passivant. In HSE06's charge +2 and 0 the passivant isn't bonded to P241, as it is in the rest. A level between the two sorts moves the passivant, which may have a barrier.", "HSE06": 1.3, "HISS": 1.15, "r²SCAN": 1.42}], "agreement": {"margin": 0.05, "all methods": {"on_each_member's_sign": {"agree": 2, "disagree": 0}, "on_each_pair's_order": {"agree": 1, "disagree": 0}}, "HISS against HSE06": {"on_each_member's_sign": {"agree": 2, "disagree": 0}, "on_each_pair's_order": {"agree": 1, "disagree": 0}, "mean_difference": -0.035, "mean_absolute_difference_as_percent_of_the_mean_size": 5.4, "mean_absolute_difference_in_changes_between_members_as_percent_of_their_mean_size": 14.1}, "r²SCAN against HSE06": {"on_each_member's_sign": {"agree": 2, "disagree": 0}, "on_each_pair's_order": {"agree": 1, "disagree": 0}, "mean_difference": 0.04, "mean_absolute_difference_as_percent_of_the_mean_size": 3.8, "mean_absolute_difference_in_changes_between_members_as_percent_of_their_mean_size": 9.8}}}, {"quantity": "the energy that passivation takes up, in eV, with atoms exchanged with their elements and the Fermi level at mid-gap in Si₀.₅Ge₀.₅", "methods_and_checks": ["Plane-wave PAW DFT, with waves that fade out about a cutoff of 510 eV and end at 561, the one k-point (¼, ¼, ¼) and 0.01 eV of Gaussian smearing. The meta-GGA r²SCAN and the screened hybrid HSE06 each relaxed all the atoms, at a fixed lattice. The learned potential PET-MAD proposed the forms. Each defect is in its lowest held charge, and a group such as OH is whole unless a note says otherwise. A layer's band edges are calculated apart, in the same functional on a k-mesh, and lined up by the potential at its inner atoms. They are the bulk material's, and lack a thin layer's confinement, though a monolayer's are those of the lone sheet. A crystal's have r²SCAN's shift from spin–orbit coupling, which nothing else has, and a glass's lie in the tails of its bands. Against 10 measured activation energies of H₂'s reaction with dangling bonds and of the H's loss, with zero-point terms, HSE06 was 0.35 eV off on average (16% of their size). That missed our marks, but beat predicting no change between like cases. The others' mean misses were: HISS 0.36 eV (17%), r²SCAN 0.39 eV (18%). At the Si and Ge of a channel, its barriers counted from H₂ in the gas were on average 0.33 eV too low (21%), and its energies to free an H atom 0.48 eV too high (18%). Some of the measured barriers count from H₂ dissolved in the oxide, which could move that first error by 0.1 eV (6%) either way. Those are all in Si, SiGe, SiC or SiO₂, and no other material's, passivant's or step's energy was checked. r²SCAN's anharmonic X–H stretches were on average 2.6% from 12 measured ones, some of them on free surfaces. That failed our check, as it did no better between like cases than predicting no change. Against 10 measured levels of dangling bonds at Si and SiC under SiO₂, HSE06 was 0.58 eV off on average (28% of the gap). That failed our check, as it did no better between like cases than predicting no change. On Si its +1/0 levels were on average 0.31 eV too low (28%), and its 0/−1 levels 0.13 eV too high (12%). On SiC those of a C adatom over a second-layer C, which may not be the measured centre, were 2.01 eV too high (62%). Against 46 measured levels of main-group defects in bulk crystals, placed in the middle of such stacks' channels, HSE06 gave a value for 43, and was 0.13 eV off on average (7% of the gap). That missed our marks, but beat predicting no change between like cases. Against 24 measured levels of transition metals placed likewise, HSE06 was 0.18 eV off on average (13% of the gap). That passed our check. Against 7 measured valence offsets of heterojunctions, HSE06 was 0.12 eV off on average (23% of their size). That missed our marks, but beat predicting no change between like cases. HSE06's isotropic hyperfine couplings were a median of 22% from 9 measured ones. That missed our marks, but beat predicting no change between like cases. For Si₀.₅Ge₀.₅ on Si(001), the HSE06 barrier for holes from Si₀.₅Ge₀.₅ into Si, as a mean over its interfaces, is 0.15 eV (42%) over one laboratory's measurement."], "members": [{"member": "N", "HSE06": -0.66, "HISS": -0.75, "r²SCAN": -0.56}, {"member": "P", "note": "At mid-gap HSE06 has the charge +1 when bare, and 0 with the passivant. In HSE06's charge +2 and 0 the passivant isn't bonded to P241, as it is in the rest. A level between the two sorts moves the passivant, which may have a barrier.", "HSE06": 0.97, "HISS": 1.11, "r²SCAN": 0.92}], "agreement": {"margin": 0.05, "all methods": {"on_each_member's_sign": {"agree": 2, "disagree": 0}, "on_each_pair's_order": {"agree": 1, "disagree": 0}}, "HISS against HSE06": {"on_each_member's_sign": {"agree": 2, "disagree": 0}, "on_each_pair's_order": {"agree": 1, "disagree": 0}, "mean_difference": 0.025, "mean_absolute_difference_as_percent_of_the_mean_size": 14.1, "mean_absolute_difference_in_changes_between_members_as_percent_of_their_mean_size": 14.1}, "r²SCAN against HSE06": {"on_each_member's_sign": {"agree": 2, "disagree": 0}, "on_each_pair's_order": {"agree": 1, "disagree": 0}, "mean_difference": 0.025, "mean_absolute_difference_as_percent_of_the_mean_size": 9.2, "mean_absolute_difference_in_changes_between_members_as_percent_of_their_mean_size": 9.2}}}]}